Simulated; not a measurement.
{"series": "Core levels of the products of the adsorption of IMe on the metals, nitrides and oxides that meet in selective deposition", "what_changes": "the surface", "about": "These values are gathered from the members' own records, and the series may have further members that aren't given here. A pair of members is compared in the methods that have both. The methods disagree on it if two put it in opposite orders, each by more than any stated margin, and it's otherwise too close to tell if one is within that margin. Signs are counted likewise. A percentage is null where the mean size is within the margin. Agreement between methods doesn't show that they're right.", "quantities": [{"quantity": "shift from free IMe's N bonded to 3 C, in eV", "methods_and_checks": ["Plane-wave PAW DFT in VASP 6.6.1, as the difference of total energies with and without a core hole, corrected on a surface for the hole's periodic images. Each functional takes the same structure, which r²SCAN+rVV10 in our DFT code relaxed, mostly from a learned potential's proposal. Each element's binding energies are tied to one measured line, so the functionals' agreement on their size shows little, and it's their changes between members that test them. The runs have a frozen core, and on our test molecules r²SCAN's 2p shifts of Al, Si, P and S were on average 6 to 7% larger than all-electron PySCF's, by up to 0.6 eV, and some metals' were off by as large a share or more. A small shift whose initial- and final-state parts nearly cancel can be off by a larger one. A member with unlike atoms of an element gives the sort that its note names. Unless the quantity names an element, that atom can be of another element from one member to the next, as the one that binds comes first. Outside metals each face has its own zero, its vacuum level, so a change of binding energy between faces includes that of their potentials, and spectra wouldn't show it as it stands. Members can differ in their site and coverage, and their own records have the known errors."], "members": [{"member": "TiN(111), with a full layer of O in the places of the next N, and H on one O in three", "note": "1s of N in C5H9N2 (which has no bond to the surface), bonded to 3 C; counted from free IMe's N bonded to 3 C; its own record has a doubt; its sort is unchecked against measurements. With a hole in every cell the work function is under 2 eV, so the species probably draws too many electrons.", "r²SCAN": -0.33, "RPBE": -0.57, "PBEsol": -0.43}, {"member": "amorphous SiO₂ with 4.1 OH per nm²", "note": "1s of N in C5H9N2 (which has no bond to the surface), bonded to 3 C; counted from free IMe's N bonded to 3 C; its sort is unchecked against measurements", "r²SCAN": 1.87, "HSE06": 1.89, "PBEsol": 1.73}, {"member": "α-cristobalite SiO₂(101) with 4.9 single silanols per nm²", "note": "1s of N in C5H9N2 (which has no bond to the surface), bonded to 3 C; counted from free IMe's N bonded to 3 C; its sort is unchecked against measurements", "r²SCAN": 1.9, "HSE06": 1.95, "PBEsol": 1.76}], "agreement": {"margin": 0.1, "all methods": {"on_each_member's_sign": {"agree": 3, "disagree": 0}, "on_each_pair's_order": {"agree": 2, "disagree": 0, "too_close_to_tell": 1}}, "PBEsol against r²SCAN": {"on_each_member's_sign": {"agree": 3, "disagree": 0}, "on_each_pair's_order": {"agree": 2, "disagree": 0, "too_close_to_tell": 1}, "mean_difference": -0.127, "mean_absolute_difference_as_percent_of_the_mean_size": 9.3, "mean_absolute_difference_in_changes_between_members_as_percent_of_their_mean_size": 1.8}, "HSE06 against r²SCAN": {"on_each_member's_sign": {"agree": 2, "disagree": 0}, "on_each_pair's_order": {"agree": 0, "disagree": 0, "too_close_to_tell": 1}, "mean_difference": 0.035, "mean_absolute_difference_as_percent_of_the_mean_size": 1.9, "mean_absolute_difference_in_changes_between_members_as_percent_of_their_mean_size": null}}}, {"quantity": "shift from free IMe's C bonded to 2 N, in eV", "methods_and_checks": ["Plane-wave PAW DFT in VASP 6.6.1, as the difference of total energies with and without a core hole, corrected on a surface for the hole's periodic images. Each functional takes the same structure, which r²SCAN+rVV10 in our DFT code relaxed, mostly from a learned potential's proposal. Each element's binding energies are tied to one measured line, so the functionals' agreement on their size shows little, and it's their changes between members that test them. The runs have a frozen core, and on our test molecules r²SCAN's 2p shifts of Al, Si, P and S were on average 6 to 7% larger than all-electron PySCF's, by up to 0.6 eV, and some metals' were off by as large a share or more. A small shift whose initial- and final-state parts nearly cancel can be off by a larger one. A member with unlike atoms of an element gives the sort that its note names. Unless the quantity names an element, that atom can be of another element from one member to the next, as the one that binds comes first. Outside metals each face has its own zero, its vacuum level, so a change of binding energy between faces includes that of their potentials, and spectra wouldn't show it as it stands. Members can differ in their site and coverage, and their own records have the known errors."], "members": [{"member": "TiN(111), with a full layer of O in the places of the next N, and H on one O in three", "note": "1s of C in C5H9N2 (which has no bond to the surface), bonded to H and 2 N; counted from free IMe's C bonded to 2 N; its own record has a doubt; its sort is unchecked against measurements", "r²SCAN": 0.41, "RPBE": 0.19, "PBEsol": 0.32}, {"member": "amorphous SiO₂ with 4.1 OH per nm²", "note": "1s of C in C5H9N2 (which has no bond to the surface), bonded to H and 2 N; counted from free IMe's C bonded to 2 N; its sort is unchecked against measurements", "r²SCAN": 2.99, "HSE06": 2.93, "PBEsol": 2.77}, {"member": "α-cristobalite SiO₂(101) with 4.9 single silanols per nm²", "note": "1s of C in C5H9N2 (which has no bond to the surface), bonded to H and 2 N; counted from free IMe's C bonded to 2 N; its sort is unchecked against measurements", "r²SCAN": 2.94, "HSE06": 2.9, "PBEsol": 2.73}], "agreement": {"margin": 0.1, "all methods": {"on_each_member's_sign": {"agree": 3, "disagree": 0}, "on_each_pair's_order": {"agree": 2, "disagree": 0, "too_close_to_tell": 1}}, "PBEsol against r²SCAN": {"on_each_member's_sign": {"agree": 3, "disagree": 0}, "on_each_pair's_order": {"agree": 2, "disagree": 0, "too_close_to_tell": 1}, "mean_difference": -0.173, "mean_absolute_difference_as_percent_of_the_mean_size": 8.2, "mean_absolute_difference_in_changes_between_members_as_percent_of_their_mean_size": 5.0}, "HSE06 against r²SCAN": {"on_each_member's_sign": {"agree": 2, "disagree": 0}, "on_each_pair's_order": {"agree": 0, "disagree": 0, "too_close_to_tell": 1}, "mean_difference": -0.05, "mean_absolute_difference_as_percent_of_the_mean_size": 1.7, "mean_absolute_difference_in_changes_between_members_as_percent_of_their_mean_size": null}}}, {"quantity": "shift from free IMe's C bonded to 3 H and N, in eV", "methods_and_checks": ["Plane-wave PAW DFT in VASP 6.6.1, as the difference of total energies with and without a core hole, corrected on a surface for the hole's periodic images. Each functional takes the same structure, which r²SCAN+rVV10 in our DFT code relaxed, mostly from a learned potential's proposal. Each element's binding energies are tied to one measured line, so the functionals' agreement on their size shows little, and it's their changes between members that test them. The runs have a frozen core, and on our test molecules r²SCAN's 2p shifts of Al, Si, P and S were on average 6 to 7% larger than all-electron PySCF's, by up to 0.6 eV, and some metals' were off by as large a share or more. A small shift whose initial- and final-state parts nearly cancel can be off by a larger one. A member with unlike atoms of an element gives the sort that its note names. Unless the quantity names an element, that atom can be of another element from one member to the next, as the one that binds comes first. Outside metals each face has its own zero, its vacuum level, so a change of binding energy between faces includes that of their potentials, and spectra wouldn't show it as it stands. Members can differ in their site and coverage, and their own records have the known errors."], "members": [{"member": "TiN(111), with a full layer of O in the places of the next N, and H on one O in three", "note": "1s of C in C5H9N2 (which has no bond to the surface), bonded to 3 H and N; counted from free IMe's C bonded to 3 H and N; its own record has a doubt; its sort is unchecked against measurements. With a hole in every cell the work function is under 2 eV, so the species probably draws too many electrons.", "r²SCAN": -0.51, "RPBE": -0.8, "PBEsol": -0.59}, {"member": "amorphous SiO₂ with 4.1 OH per nm²", "note": "1s of C in C5H9N2 (which has no bond to the surface), bonded to 3 H and N; counted from free IMe's C bonded to 3 H and N; its sort is unchecked against measurements", "r²SCAN": 0.46, "HSE06": 0.48, "PBEsol": 0.37}, {"member": "α-cristobalite SiO₂(101) with 4.9 single silanols per nm²", "note": "1s of C in C5H9N2 (which has no bond to the surface), bonded to 3 H and N; counted from free IMe's C bonded to 3 H and N; its sort is unchecked against measurements", "r²SCAN": 0.71, "HSE06": 0.73, "PBEsol": 0.62}], "agreement": {"margin": 0.1, "all methods": {"on_each_member's_sign": {"agree": 3, "disagree": 0}, "on_each_pair's_order": {"agree": 3, "disagree": 0}}, "PBEsol against r²SCAN": {"on_each_member's_sign": {"agree": 3, "disagree": 0}, "on_each_pair's_order": {"agree": 3, "disagree": 0}, "mean_difference": -0.0867, "mean_absolute_difference_as_percent_of_the_mean_size": 15.5, "mean_absolute_difference_in_changes_between_members_as_percent_of_their_mean_size": 0.8}, "HSE06 against r²SCAN": {"on_each_member's_sign": {"agree": 2, "disagree": 0}, "on_each_pair's_order": {"agree": 1, "disagree": 0}, "mean_difference": 0.02, "mean_absolute_difference_as_percent_of_the_mean_size": 3.4, "mean_absolute_difference_in_changes_between_members_as_percent_of_their_mean_size": 0.0}}}, {"quantity": "shift from free IMe's C bonded to H, C and N, in eV", "methods_and_checks": ["Plane-wave PAW DFT in VASP 6.6.1, as the difference of total energies with and without a core hole, corrected on a surface for the hole's periodic images. Each functional takes the same structure, which r²SCAN+rVV10 in our DFT code relaxed, mostly from a learned potential's proposal. Each element's binding energies are tied to one measured line, so the functionals' agreement on their size shows little, and it's their changes between members that test them. The runs have a frozen core, and on our test molecules r²SCAN's 2p shifts of Al, Si, P and S were on average 6 to 7% larger than all-electron PySCF's, by up to 0.6 eV, and some metals' were off by as large a share or more. A small shift whose initial- and final-state parts nearly cancel can be off by a larger one. A member with unlike atoms of an element gives the sort that its note names. Unless the quantity names an element, that atom can be of another element from one member to the next, as the one that binds comes first. Outside metals each face has its own zero, its vacuum level, so a change of binding energy between faces includes that of their potentials, and spectra wouldn't show it as it stands. Members can differ in their site and coverage, and their own records have the known errors."], "members": [{"member": "TiN(111), with a full layer of O in the places of the next N, and H on one O in three", "note": "1s of C in C5H9N2 (which has no bond to the surface), bonded to H, C and N; counted from free IMe's C bonded to H, C and N; its own record has a doubt; its sort is unchecked against measurements. With a hole in every cell the work function is under 2 eV, so the species probably draws too many electrons.", "r²SCAN": -0.78, "RPBE": -0.98, "PBEsol": -0.84}, {"member": "amorphous SiO₂ with 4.1 OH per nm²", "note": "1s of C in C5H9N2 (which has no bond to the surface), bonded to H, C and N; counted from free IMe's C bonded to H, C and N; its sort is unchecked against measurements", "r²SCAN": 1.24, "HSE06": 1.24, "PBEsol": 1.14}, {"member": "α-cristobalite SiO₂(101) with 4.9 single silanols per nm²", "note": "1s of C in C5H9N2 (which has no bond to the surface), bonded to H, C and N; counted from free IMe's C bonded to H, C and N; its sort is unchecked against measurements", "r²SCAN": 1.3, "HSE06": 1.31, "PBEsol": 1.2}], "agreement": {"margin": 0.1, "all methods": {"on_each_member's_sign": {"agree": 3, "disagree": 0}, "on_each_pair's_order": {"agree": 2, "disagree": 0, "too_close_to_tell": 1}}, "PBEsol against r²SCAN": {"on_each_member's_sign": {"agree": 3, "disagree": 0}, "on_each_pair's_order": {"agree": 2, "disagree": 0, "too_close_to_tell": 1}, "mean_difference": -0.0867, "mean_absolute_difference_as_percent_of_the_mean_size": 7.8, "mean_absolute_difference_in_changes_between_members_as_percent_of_their_mean_size": 1.9}, "HSE06 against r²SCAN": {"on_each_member's_sign": {"agree": 2, "disagree": 0}, "on_each_pair's_order": {"agree": 0, "disagree": 0, "too_close_to_tell": 1}, "mean_difference": 0.005, "mean_absolute_difference_as_percent_of_the_mean_size": 0.4, "mean_absolute_difference_in_changes_between_members_as_percent_of_their_mean_size": null}}}, {"quantity": "N 1s binding energy from the clean face's vacuum level, in eV", "methods_and_checks": ["Plane-wave PAW DFT in VASP 6.6.1, as the difference of total energies with and without a core hole, corrected on a surface for the hole's periodic images. Each functional takes the same structure, which r²SCAN+rVV10 in our DFT code relaxed, mostly from a learned potential's proposal. Each element's binding energies are tied to one measured line, so the functionals' agreement on their size shows little, and it's their changes between members that test them. The runs have a frozen core, and on our test molecules r²SCAN's 2p shifts of Al, Si, P and S were on average 6 to 7% larger than all-electron PySCF's, by up to 0.6 eV, and some metals' were off by as large a share or more. A small shift whose initial- and final-state parts nearly cancel can be off by a larger one. A member with unlike atoms of an element gives the sort that its note names. Unless the quantity names an element, that atom can be of another element from one member to the next, as the one that binds comes first. Outside metals each face has its own zero, its vacuum level, so a change of binding energy between faces includes that of their potentials, and spectra wouldn't show it as it stands. Members can differ in their site and coverage, and their own records have the known errors."], "members": [{"member": "amorphous SiO₂ with 4.1 OH per nm²", "note": "1s of N in C5H9N2 (which has no bond to the surface), bonded to 3 C; its sort is unchecked against measurements", "r²SCAN": 407.67, "HSE06": 407.73, "PBEsol": 407.69}, {"member": "α-cristobalite SiO₂(101) with 4.9 single silanols per nm²", "note": "1s of N in C5H9N2 (which has no bond to the surface), bonded to 3 C; its sort is unchecked against measurements", "r²SCAN": 407.7, "HSE06": 407.79, "PBEsol": 407.72}], "agreement": {"margin": 0.1, "all methods": {"on_each_member's_sign": {"agree": 2, "disagree": 0}, "on_each_pair's_order": {"agree": 0, "disagree": 0, "too_close_to_tell": 1}}, "HSE06 against r²SCAN": {"on_each_member's_sign": {"agree": 2, "disagree": 0}, "on_each_pair's_order": {"agree": 0, "disagree": 0, "too_close_to_tell": 1}, "mean_difference": 0.075, "mean_absolute_difference_as_percent_of_the_mean_size": 0.0, "mean_absolute_difference_in_changes_between_members_as_percent_of_their_mean_size": null}, "PBEsol against r²SCAN": {"on_each_member's_sign": {"agree": 2, "disagree": 0}, "on_each_pair's_order": {"agree": 0, "disagree": 0, "too_close_to_tell": 1}, "mean_difference": 0.02, "mean_absolute_difference_as_percent_of_the_mean_size": 0.0, "mean_absolute_difference_in_changes_between_members_as_percent_of_their_mean_size": null}}}, {"quantity": "C 1s binding energy from the clean face's vacuum level, in eV", "methods_and_checks": ["Plane-wave PAW DFT in VASP 6.6.1, as the difference of total energies with and without a core hole, corrected on a surface for the hole's periodic images. Each functional takes the same structure, which r²SCAN+rVV10 in our DFT code relaxed, mostly from a learned potential's proposal. Each element's binding energies are tied to one measured line, so the functionals' agreement on their size shows little, and it's their changes between members that test them. The runs have a frozen core, and on our test molecules r²SCAN's 2p shifts of Al, Si, P and S were on average 6 to 7% larger than all-electron PySCF's, by up to 0.6 eV, and some metals' were off by as large a share or more. A small shift whose initial- and final-state parts nearly cancel can be off by a larger one. A member with unlike atoms of an element gives the sort that its note names. Unless the quantity names an element, that atom can be of another element from one member to the next, as the one that binds comes first. Outside metals each face has its own zero, its vacuum level, so a change of binding energy between faces includes that of their potentials, and spectra wouldn't show it as it stands. Members can differ in their site and coverage, and their own records have the known errors."], "members": [{"member": "amorphous SiO₂ with 4.1 OH per nm²", "note": "1s of C in C5H9N2 (which has no bond to the surface), bonded to 3 H and N; its sort is unchecked against measurements", "r²SCAN": 292.22, "HSE06": 292.25, "PBEsol": 292.11}, {"member": "α-cristobalite SiO₂(101) with 4.9 single silanols per nm²", "note": "1s of C in C5H9N2 (which has no bond to the surface), bonded to 3 H and N; its sort is unchecked against measurements", "r²SCAN": 292.46, "HSE06": 292.5, "PBEsol": 292.35}], "agreement": {"margin": 0.1, "all methods": {"on_each_member's_sign": {"agree": 2, "disagree": 0}, "on_each_pair's_order": {"agree": 1, "disagree": 0}}, "HSE06 against r²SCAN": {"on_each_member's_sign": {"agree": 2, "disagree": 0}, "on_each_pair's_order": {"agree": 1, "disagree": 0}, "mean_difference": 0.035, "mean_absolute_difference_as_percent_of_the_mean_size": 0.0, "mean_absolute_difference_in_changes_between_members_as_percent_of_their_mean_size": 4.2}, "PBEsol against r²SCAN": {"on_each_member's_sign": {"agree": 2, "disagree": 0}, "on_each_pair's_order": {"agree": 1, "disagree": 0}, "mean_difference": -0.11, "mean_absolute_difference_as_percent_of_the_mean_size": 0.0, "mean_absolute_difference_in_changes_between_members_as_percent_of_their_mean_size": 0.0}}}, {"quantity": "shift from the substrate's own line, of a surface atom that the species has changed, in eV", "methods_and_checks": ["Plane-wave PAW DFT in VASP 6.6.1, as the difference of total energies with and without a core hole, corrected on a surface for the hole's periodic images. Each functional takes the same structure, which r²SCAN+rVV10 in our DFT code relaxed, mostly from a learned potential's proposal. Each element's binding energies are tied to one measured line, so the functionals' agreement on their size shows little, and it's their changes between members that test them. The runs have a frozen core, and on our test molecules r²SCAN's 2p shifts of Al, Si, P and S were on average 6 to 7% larger than all-electron PySCF's, by up to 0.6 eV, and some metals' were off by as large a share or more. A small shift whose initial- and final-state parts nearly cancel can be off by a larger one. A member with unlike atoms of an element gives the sort that its note names. Unless the quantity names an element, that atom can be of another element from one member to the next, as the one that binds comes first. Outside metals each face has its own zero, its vacuum level, so a change of binding energy between faces includes that of their potentials, and spectra wouldn't show it as it stands. Members can differ in their site and coverage, and their own records have the known errors."], "members": [{"member": "amorphous SiO₂ with 4.1 OH per nm²", "note": "1s of surface O bonded to Si; its sort is unchecked against measurements", "r²SCAN": -2.71, "HSE06": -2.73, "PBEsol": -2.53}, {"member": "α-cristobalite SiO₂(101) with 4.9 single silanols per nm²", "note": "1s of surface O bonded to Si; its sort is unchecked against measurements", "r²SCAN": -2.71, "HSE06": -2.73, "PBEsol": -2.51}], "agreement": {"margin": 0.1, "all methods": {"on_each_member's_sign": {"agree": 2, "disagree": 0}, "on_each_pair's_order": {"agree": 0, "disagree": 0, "too_close_to_tell": 1}}, "HSE06 against r²SCAN": {"on_each_member's_sign": {"agree": 2, "disagree": 0}, "on_each_pair's_order": {"agree": 0, "disagree": 0, "too_close_to_tell": 1}, "mean_difference": -0.02, "mean_absolute_difference_as_percent_of_the_mean_size": 0.7, "mean_absolute_difference_in_changes_between_members_as_percent_of_their_mean_size": null}, "PBEsol against r²SCAN": {"on_each_member's_sign": {"agree": 2, "disagree": 0}, "on_each_pair's_order": {"agree": 0, "disagree": 0, "too_close_to_tell": 1}, "mean_difference": 0.19, "mean_absolute_difference_as_percent_of_the_mean_size": 7.0, "mean_absolute_difference_in_changes_between_members_as_percent_of_their_mean_size": null}}}]}